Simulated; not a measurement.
{"formula": "In3PS3", "space_group": "Pmn2_1", "property": "infrared spectrum", "method": {"name": "r²SCAN+rVV10, from the harmonic vibrations at Γ and the Born charges, with the response to a field in r²SCAN", "program": "dft", "known_error": "In our tests of r²SCAN on 200 measured infrared and Raman lines of 41 crystals, half of the frequencies were within 1.6% and nine in ten within 7%, soft ones worst, but no intensity was compared with a measurement."}, "notes": ["By symmetry, the optical modes are 7A2, seen in Raman spectra alone; and 13A1 + 6B1 + 13B2, seen in both Raman and infrared spectra.", "Only a few kinds of bond are examined in naming a mode's motion, so it may also stretch others.", "The lines are at their harmonic, transverse frequencies. Stability away from Γ wasn't calculated. Intensities are areas, averaged over directions and for a mole of the formula as it's written. A relative one has the largest as 100, and is null where symmetry forbids the line. Brackets give the direction of the field that is absorbed. Only the main shares of the kinetic energy are given.", "The remaining notes are on the crystal's structure and ground state.", "The gap in r²SCAN+rVV10 is typically 20 to 30% too narrow, by our tests."], "caution": "Some of these results are doubtful; see the notes after them.", "structure": {"cell": {"a": 4.019, "b": 16.034, "c": 5.698}, "sites": [["In", "2a", 0, 0.066, 0], ["In", "2a", 0, 0.5662, 0.013], ["In", "2a", 0, 0.7998, 0.0094], ["P", "2a", 0, 0.9324, 0.764], ["S", "2a", 0, 0.2002, 0.7792], ["S", "2a", 0, 0.4331, 0.7818], ["S", "2a", 0, 0.6824, 0.7483]], "relaxed_in": "r²SCAN+rVV10", "starting_structure": "a calculated one, made by putting other elements into a structure from the Materials Project or the Crystallography Open Database and relaxing it with the learned potential PET-OMat"}, "values": {"infrared_active_lines": 32, "strongest_line_cm-1": 298, "its_intensity_km_per_mol": 414, "total_intensity_km_per_mol": 2295, "highest_polar_longitudinal_frequency_cm-1": 381, "lines": [{"frequency_cm-1": 15, "symmetry": "B1 (∥ a)", "relative_intensity": 0, "raman_active": true, "kinetic_energy": "In 79%, S 17%"}, {"frequency_cm-1": 30, "symmetry": "A1 (∥ c)", "relative_intensity": 0, "raman_active": true, "kinetic_energy": "In 75%, S 21%"}, {"frequency_cm-1": 39, "symmetry": "A2", "relative_intensity": null, "raman_active": true, "kinetic_energy": "In 59%, S 39%"}, {"frequency_cm-1": 48, "symmetry": "A2", "relative_intensity": null, "raman_active": true, "kinetic_energy": "S 74%, In 25%"}, {"frequency_cm-1": 48, "symmetry": "B1 (∥ a)", "relative_intensity": 13, "raman_active": true, "kinetic_energy": "S 92%"}, {"frequency_cm-1": 57, "symmetry": "B2 (∥ b)", "relative_intensity": 0, "raman_active": true, "kinetic_energy": "In 78%, S 19%"}, {"frequency_cm-1": 62, "symmetry": "B1 (∥ a)", "relative_intensity": 0, "raman_active": true, "kinetic_energy": "In 86%"}, {"frequency_cm-1": 63, "symmetry": "A2", "relative_intensity": null, "raman_active": true, "kinetic_energy": "In 87%"}, {"frequency_cm-1": 66, "symmetry": "A2", "relative_intensity": null, "raman_active": true, "kinetic_energy": "In 86%"}, {"frequency_cm-1": 70, "symmetry": "A1 (∥ c)", "relative_intensity": 0, "raman_active": true, "kinetic_energy": "In 84%"}, {"frequency_cm-1": 70, "symmetry": "B2 (∥ b)", "relative_intensity": 0, "raman_active": true, "kinetic_energy": "In 72%, S 24%"}, {"frequency_cm-1": 82, "symmetry": "A1 (∥ c)", "relative_intensity": 0, "raman_active": true, "kinetic_energy": "In 83%"}, {"frequency_cm-1": 103, "symmetry": "B2 (∥ b)", "relative_intensity": 0, "raman_active": true, "kinetic_energy": "In 70%, S 29%"}, {"frequency_cm-1": 104, "symmetry": "A1 (∥ c)", "relative_intensity": 4, "raman_active": true, "kinetic_energy": "In 75%, S 24%"}, {"frequency_cm-1": 110, "symmetry": "B2 (∥ b)", "relative_intensity": 2, "raman_active": true, "kinetic_energy": "In 80%, S 18%"}, {"frequency_cm-1": 114, "symmetry": "A1 (∥ c)", "relative_intensity": 2, "raman_active": true, "kinetic_energy": "In 78%, S 20%"}, {"frequency_cm-1": 162, "symmetry": "B2 (∥ b)", "relative_intensity": 0, "raman_active": true, "kinetic_energy": "In 87%"}, {"frequency_cm-1": 195, "symmetry": "A1 (∥ c)", "relative_intensity": 3, "raman_active": true, "kinetic_energy": "S 90%"}, {"frequency_cm-1": 220, "symmetry": "B2 (∥ b)", "relative_intensity": 12, "raman_active": true, "kinetic_energy": "S 69%, In 28%"}, {"frequency_cm-1": 227, "symmetry": "A1 (∥ c)", "relative_intensity": 12, "raman_active": true, "kinetic_energy": "S 69%, In 29%"}, {"frequency_cm-1": 244, "symmetry": "B2 (∥ b)", "relative_intensity": 17, "raman_active": true, "kinetic_energy": "S 67%, In 32%", "motion": "stretches In–S"}, {"frequency_cm-1": 252, "symmetry": "B1 (∥ a)", "relative_intensity": 61, "raman_active": true, "kinetic_energy": "S 80%, In 20%", "motion": "stretches In–S"}, {"frequency_cm-1": 259, "symmetry": "B1 (∥ a)", "relative_intensity": 87, "raman_active": true, "kinetic_energy": "S 82%, In 17%", "motion": "stretches In–S"}, {"frequency_cm-1": 260, "symmetry": "A2", "relative_intensity": null, "raman_active": true, "kinetic_energy": "S 83%, In 16%", "motion": "stretches In–S"}, {"frequency_cm-1": 275, "symmetry": "A2", "relative_intensity": null, "raman_active": true, "kinetic_energy": "S 88%", "motion": "stretches In–S"}, {"frequency_cm-1": 296, "symmetry": "A1 (∥ c)", "relative_intensity": 49, "raman_active": true, "kinetic_energy": "S 82%, In 17%", "motion": "stretches In–S"}, {"frequency_cm-1": 298, "symmetry": "B2 (∥ b)", "relative_intensity": 100, "raman_active": true, "kinetic_energy": "S 80%", "motion": "stretches In–S"}, {"frequency_cm-1": 306, "symmetry": "A1 (∥ c)", "relative_intensity": 86, "raman_active": true, "kinetic_energy": "S 44%, P 37%, In 19%", "motion": "stretches In–S and In–P"}, {"frequency_cm-1": 321, "symmetry": "B2 (∥ b)", "relative_intensity": 0, "raman_active": true, "kinetic_energy": "S 91%", "motion": "stretches In–S"}, {"frequency_cm-1": 323, "symmetry": "B1 (∥ a)", "relative_intensity": 37, "raman_active": true, "kinetic_energy": "P 80%, In 18%", "motion": "stretches In–P"}, {"frequency_cm-1": 324, "symmetry": "A1 (∥ c)", "relative_intensity": 0, "raman_active": true, "kinetic_energy": "S 50%, P 43%", "motion": "stretches In–P and In–S"}, {"frequency_cm-1": 325, "symmetry": "B2 (∥ b)", "relative_intensity": 21, "raman_active": true, "kinetic_energy": "S 50%, P 31%, In 19%", "motion": "stretches In–S and In–P"}, {"frequency_cm-1": 330, "symmetry": "A1 (∥ c)", "relative_intensity": 0, "raman_active": true, "kinetic_energy": "S 64%, In 20%, P 16%", "motion": "stretches In–S"}, {"frequency_cm-1": 332, "symmetry": "A2", "relative_intensity": null, "raman_active": true, "kinetic_energy": "P 84%, In 15%", "motion": "stretches In–P"}, {"frequency_cm-1": 332, "symmetry": "B2 (∥ b)", "relative_intensity": 0, "raman_active": true, "kinetic_energy": "P 58%, S 30%", "motion": "stretches In–P and In–S"}, {"frequency_cm-1": 349, "symmetry": "B2 (∥ b)", "relative_intensity": 22, "raman_active": true, "kinetic_energy": "P 59%, S 27%", "motion": "stretches In–P"}, {"frequency_cm-1": 349, "symmetry": "A1 (∥ c)", "relative_intensity": 1, "raman_active": true, "kinetic_energy": "P 77%", "motion": "stretches In–P"}, {"frequency_cm-1": 365, "symmetry": "B2 (∥ b)", "relative_intensity": 21, "raman_active": true, "kinetic_energy": "S 64%, P 21%", "motion": "stretches In–S"}, {"frequency_cm-1": 378, "symmetry": "A1 (∥ c)", "relative_intensity": 0, "raman_active": true, "kinetic_energy": "S 81%, In 18%", "motion": "stretches In–S"}]}, "ground_state": {"method": "r²SCAN+rVV10", "program": "dft", "energy_above_hull_meV_per_atom": 59, "magnetic_order": "none"}, "notes_on_the_results": {"notes": ["The second strongest line, at 259 cm⁻¹, is 87% as strong as the strongest, so a small error could make them change places.", "The Born charges, as means over directions and each element's atoms, are 2.72 for In, −2.10 for P and −2.02 for S. A line's dipole needn't follow from the mean Born charges, since their principal values run from 1.96 to 3.30 for In and from −3.00 to −1.00 for S.", "The lowest vibration at Γ, at 15 cm⁻¹, is too near zero to tell whether the crystal would distort."]}, "run_times": {"this_property": ["r²SCAN+rVV10 finite-difference Γ-point phonons with their ground state, 2 runs (14 atoms): 84 s (60 k-points) and 7.2 min (252 k-points) on 16 vCPUs (AMD EPYC).", "r²SCAN DFPT permittivity and Born charges with their ground state (14 atoms, 60 k-points, 324-point k-mesh for the density and further k-points of its own for the field's response): 98 s on 16 vCPUs (AMD EPYC).", "Together these used 2.7 vCPU-hours."]}}